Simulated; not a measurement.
{"formula": "Sn4SbSe7", "space_group": "Cm", "property": "Mössbauer parameters", "of": {"nucleus": "121Sb"}, "method": {"name": "r²SCAN+rVV10", "program": "dft", "known_error": "In our tests its isomer shifts missed 16 measured ones by 0.5 mm/s on average, and its quadrupole couplings missed 83 measured ones of various elements, three of them Sb's, by 10% in the median."}, "notes": ["The parameters are for atoms at rest. Velocities are for the γ ray of 37.13 keV. The coupling is eQVzz, for the ground level's tabulated quadrupole moment Q of −543 mb (Stone, IAEA, INDC(NDS)-0833, 2021).", "The isomer shift is against InSb, from the density at the nucleus by a straight line that is fitted to the measured shifts of 16 sites. In our tests that line put InSb itself at +0.47 mm/s, and not at zero. How well it ranks similar crystals hasn't been tested.", "Spin–orbit coupling is left out, which can move the gradients at and beside Sn and Sb. In our tests it moved some heavy elements' by next to nothing, and Bi's in Bi₂Se₃ by over half."], "values": {"sites": {"Sb": {"isomer_shift_mm_per_s": -6.07, "quadrupole_coupling_mm_per_s": 2.88, "Vzz_1e21_V_per_m2": -6.57, "asymmetry": 0.18, "Vzz_axis": "at 46° to its shortest bond (to Se)"}}}, "structure": {"cell": {"a": 12.945, "b": 4.109, "c": 12.549, "beta": 104.38}, "sites": [["Sn", "2a", 0, 0, 0], ["Sn", "2a", 0.1109, 0, 0.4336], ["Sn", "2a", 0.3367, 0, 0.1902], ["Sn", "2a", 0.6714, 0, 0.8301], ["Sb", "2a", 0.8621, 0, 0.5622], ["Se", "2a", 0.0173, 0, 0.7934], ["Se", "2a", 0.2543, 0, 0.6376], ["Se", "2a", 0.3507, 0, 0.9676], ["Se", "2a", 0.4833, 0, 0.4808], ["Se", "2a", 0.6491, 0, 0.0457], ["Se", "2a", 0.725, 0, 0.3643], ["Se", "2a", 0.9886, 0, 0.2122]], "relaxed_in": "r²SCAN+rVV10", "starting_structure": "a calculated one from the Alexandria database"}, "ground_state": {"method": "r²SCAN+rVV10", "program": "dft", "energy_above_hull_meV_per_atom": 39, "magnetic_order": "none"}, "notes_on_the_results": {"notes": ["By Löwdin's projections, Sb's valence shell holds 1.87 s and 2.50 p electrons, of which the p orbital along the axis of Vzz holds 0.87 electrons, and the two across it 0.81 each on average. These counts move charge from anions to cations, so they compare only between sites with like neighbours, and to about 0.03 electron. In our tests an imbalance of under 0.2 electron followed the gradient poorly. In a few test crystals an s electron was worth about −19 mm/s of shift, and a p electron +1."]}, "run_times": {"this_property": ["r²SCAN+rVV10 single point with electric field gradients, 2 runs (12 atoms): 3.7 min (288 k-points) and 4.3 min (576 k-points) on 4 vCPUs (Intel Xeon).", "r²SCAN+rVV10 single point (12 atoms, 288 k-points): 75 s on 16 vCPUs (Intel Xeon).", "Together these used 52 vCPU-minutes."]}}